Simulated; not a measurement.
{"formula": "Na4Au2BiSb", "space_group": "Amm2", "property": "relaxed structure and formation energy", "method": {"name": "r²SCAN+rVV10", "program": "our DFT code"}, "notes": ["A learned potential took the relaxation's first steps, and DFT finished it. No distortion of lower symmetry was looked for, except any that an order of spins or orbitals brings, so the crystal may be unstable against one.", "The values with spin–orbit coupling rest on a further run, with no atom moved. All the others leave it out. In our tests on six compounds, our DFT code and VASP differed by 0.01 eV per atom on average in the coupling's effect on the formation energy.", "The hull is built from a list of measured and predicted phases of these elements, in the same method. Most of those were relaxed by a learned potential and then loosely by DFT, which in a few left the potential's cell as it was.", "In our tests the cohesive energies of 22 transition metals missed by 0.4 eV per atom on average, and a compound carries its elements' errors in proportion.", "Without spin–orbit coupling, which lowers free atoms of Tl, Pb, Bi and Po, the cohesive energy is too high.", "A label such as Na1 counts that element's sites, in the structure's order.", "The formation energy is relative to bcc Na, fcc Au, rhombohedral Bi and rhombohedral Sb.", "Our list of phases has no other structure of this formula, so none was compared.", "Its two gaps alone don't show whether spin–orbit coupling has inverted the bands.", "Without spin–orbit coupling, the gap in r²SCAN+rVV10 of a compound of Pb, Bi or Po can be far wider than the real one, as it is in PbTe and Bi₂Te₃.", "With spin–orbit coupling a gap in r²SCAN+rVV10 is usually too narrow, unless the bands are inverted, so it needn't be nearer the real one than the gap without."], "caution": "Some of these results are doubtful; see the notes after them.", "structure": {"cell": {"a": 5.835, "b": 9.261, "c": 7.58}, "sites": [["Na", "4d", 0, 0.1777, 0], ["Na", "4e", 0.5, 0.1807, 0.3353], ["Au", "4c", 0.2495, 0, 0.6772], ["Bi", "2a", 0, 0, 0.3671], ["Sb", "2b", 0.5, 0, 0.9729]], "relaxed_in": "r²SCAN+rVV10", "before_relaxation": {"source": "a calculated one from the Open Quantum Materials Database", "space_group": "Amm2", "cell": {"a": 5.839, "b": 9.316, "c": 7.675}, "sites": [["Na", "4d", 0, 0.1808, 0], ["Na", "4e", 0.5, 0.1836, 0.328], ["Au", "4c", 0.2495, 0, 0.6744], ["Bi", "2a", 0, 0, 0.3624], ["Sb", "2b", 0.5, 0, 0.9715]]}}, "values": {"formation_energy_eV_per_atom": -0.459, "energy_above_hull_meV_per_atom": 2, "cohesive_energy_eV_per_atom": 2.65, "band_gap_eV": 0.53, "gap_is_direct": false, "least_direct_gap_eV": 0.56, "density_g_per_cm3": 6.62, "volume_Å3_per_atom": 25.6, "magnetic_order": "none", "formation_energy_with_spin_orbit_eV_per_atom": -0.447, "band_gap_with_spin_orbit_eV": 0.29, "least_direct_gap_with_spin_orbit_eV": 0.35, "dimensions_of_bonding": 3, "is_polar": true, "nearest_neighbours_Å": {"Au–Sb": 2.68, "Au–Bi": 2.76, "Na–Sb": 3.14, "Na–Bi": 3.15}, "neighbours": {"Na1": "2 Bi at 3.15 and 3.23 Å, 4 Au (2 at 3.29 and 2 at 3.58 Å), 5 Na (1 at 3.29, 2 at 3.43 and 2 at 3.87 Å) and 2 Sb at 3.36 Å", "Na2": "2 Sb at 3.14 and 3.22 Å, 5 Na (1 at 3.35, 2 at 3.43 and 2 at 3.87 Å), 2 Bi at 3.37 Å and 4 Au (2 at 3.41 and 2 at 3.51 Å)", "Au": "1 Sb at 2.68 Å, 1 Bi at 2.76 Å, 2 Au at 2.91 and 2.92 Å and 8 Na at 3.29 to 3.58 Å", "Bi": "2 Au at 2.76 Å (64° apart) and 8 Na (2 at 3.15, 2 at 3.23 and 4 at 3.37 Å)", "Sb": "2 Au at 2.68 Å (66° apart) and 8 Na (2 at 3.14, 2 at 3.22 and 4 at 3.36 Å)"}, "lowest_mixture_of_other_formulas": [{"formula": "Na2AuBi", "space_group": "Cmcm", "share_of_atoms": 0.5, "formation_energy_eV_per_atom": -0.414, "structure_is_from": "the Materials Project"}, {"formula": "Na2AuSb", "space_group": "Cmcm", "share_of_atoms": 0.5, "formation_energy_eV_per_atom": -0.508, "structure_is_from": "the Materials Project"}], "energy_above_that_mixture_meV_per_atom": 2}, "notes_on_the_results": {"notes": ["With a gap as narrow as this crystal's, r²SCAN+rVV10 can put the wrong valley lowest, as it does in Ge.", "The relaxed crystal is itself among the listed phases, one from OQMD.", "No moments survive from a start with parallel spins.", "The band gap is indirect, from the zone-boundary point k = (0, 1, 0) to Γ. The least direct gap lies at the zone-boundary point k = (0, 1, 0). Here k is in the reciprocal axes of the conventional cell."], "on_the_method": {"known_error": "On compounds with a large volume per atom in our tests, it missed measured formation enthalpies by 0.06 eV per atom and volumes by 1.7% on average. Its competing phases and elements may have used any of our builds. Put on one zero, their energies agreed within 0.13 meV per atom in nine of ten, but about one magnetic run in fifty ended in another state."}}, "run_times": {"relaxation_and_ground_state": ["The learned potential PET-MAD, first guess at the structure, which DFT may not use (8 atoms): 11 s on 4 vCPUs (Intel Xeon).", "Our DFT code, r²SCAN+rVV10 single point, 4 runs (8 atoms): from 13 s (72 k-points) to 24 s (192 k-points) on 4 vCPUs, summing to 72 s.", "Our DFT code, r²SCAN+rVV10 relaxation (8 atoms, 105 k-points, 6 steps): 12 s on 16 vCPUs (Intel Xeon).", "Our DFT code, r²SCAN+rVV10 single point with band energies (8 atoms, 120 k-points, bands at 118 k-points): 11 s on 16 vCPUs (Intel Xeon).", "Our DFT code, r²SCAN+rVV10 single point with band energies (8 atoms, 120 k-points, bands at 62 k-points): 34 s on 4 vCPUs (Intel Xeon).", "Our DFT code, r²SCAN+rVV10+SOC single point with band energies, 2 runs (8 atoms, 72 k-points): 13 s (bands at 11 k-points) and 39 s (with a search for the band edges over many further k-points) on 16 vCPUs (Intel Xeon).", "Together these used 28 vCPU-minutes."]}}